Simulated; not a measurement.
{"property": "core-level binding energies and their shifts (XPS)", "surface": "hydroxylated hexagonal La₂O₃(0001), with 10.0 OH per nm²", "species": "What this step leaves on the surface.", "step": "Later ligand exchange, on hydroxylated hexagonal La₂O₃(0001), with 10.0 OH per nm²: first Hf(NEtMe)₄ binds at O–H and loses NEtMe as HNEtMe; and in this step the grafted group loses NEtMe as HNEtMe to another O–H", "equation": "O–H* + O–Hf(NEtMe)₃* → (O)₂Hf(NEtMe)₂* + HNEtMe", "notation": "A star marks what is bound to the surface. The atoms before a grafted atom count the surface's hydrogens that its ligands have taken, and it may be bonded to more. NEtMe is ethylmethylamido.", "molecules": ["Hf(NEtMe)₄, tetrakis(ethylmethylamido)hafnium (TEMAH)", "HNEtMe, ethylmethylamine"], "structure_from": "r²SCAN+rVV10 in our DFT code relaxed it, after a search with a learned potential. In that functional the step's energy is +0.26 eV, where a negative one is downhill. That doesn't show that the step occurs, and the product may have lower forms.", "series": ["Core levels after a step on several surfaces: first Hf(NEtMe)₄ binds at X–H and loses NEtMe as HNEtMe; and in this step the grafted group loses NEtMe as HNEtMe to another X–H, changing the surface", "Core levels after a step on hydroxylated hexagonal La₂O₃(0001), with 10.0 OH per nm²: first M(NEtMe)₄ binds at O–H and loses NEtMe as HNEtMe; and in this step the grafted group loses NEtMe as HNEtMe to another O–H, changing the central atom M", "Core levels after a step on hydroxylated hexagonal La₂O₃(0001), with 10.0 OH per nm²: first HfL₄ binds at O–H and loses L as HL; and in this step the grafted group loses L as HL to another O–H, changing the ligand L", "Core levels after a step on hydroxylated hexagonal La₂O₃(0001), with 10.0 OH per nm²: Hf(NEtMe)₄ loses one NEtMe after another, the first as it arrives from the gas, changing the number of ligands already lost"], "slab": "The slab was cut from the bulk crystal, with 2 layers of five planes, of which the lowest is held. Water was split on it, at places that were sought with the learned potential PET-MAD and ranked in r²SCAN+rVV10. Its top layer is an oxyhydroxide, with one OH in twelve buried. Its back is bare and relaxed. Here its cell has 60 O, 36 La, 26 H, Hf, 6 C and 2 N in all, on 1.20 nm², which makes 0.83 of the added species per nm². The ending has many forms. This is the lowest that a search found in this cell, and an adsorbate may bring about a lower one. The clean face is metastable, as a rearranged form of a slab of 108 atoms lies about 0.2 eV lower in r²SCAN+rVV10.", "definition": "A binding energy is the energy that takes one electron out of that atom's core shell, with the other electrons relaxed and the nuclei held, as in the main line of an X-ray photoelectron spectrum (XPS). It counts from the clean face's vacuum level, with the substrate's own lines held where they are on the clean face, as spectra are aligned in practice. A measured spectrum counts from the sample's Fermi level, and so lies several eV lower, so it's the distances between the lines here, the substrate's included, that compare with one. A shift is this line less the other, so that a positive one is a higher binding energy. Its initial-state part is the change in the depth of the shell's Kohn–Sham level without a hole, and its final-state part is the rest, which is negative where the hole is better screened. Satellites, multiplets and vibrations are left out.", "method": "Plane-wave PAW DFT in VASP 6.6.1, in r²SCAN, HSE06 and PBEsol, all on that one structure, with a cutoff of 450 eV, real-space projectors, Gaussian smearing of 0.05 eV, the Γ point, and the Coulomb kernel cut off across the vacuum. The PAW files are O, La, H, Hf_sv_GW, C and N_GW. Each energy is the difference of two self-consistent total energies, with and without the hole (ΔSCF). The hole is spherical and has no spin, and the rest of the core is frozen. The runs have no spin. The electron leaves the slab. Our own classical correction turns the thin slab, with a hole in every cell, into a thick solid with one hole. It treats the hole as a charge in a layered dielectric (after Komsa and Pasquarello, Phys. Rev. Lett. 110, 095505, 2013), whose permittivity is the slab's own answer to a field in r²SCAN. With a hole the bands' fillings are held, with few or no empty bands, so VASP's warnings of too few bands and of their order are expected. The energy is minimised until a step gains under 3 meV, or for at most 16 steps (twice, if those still gain over 30), in PBEsol from the ground state's orbitals, and then in each other functional from the last one's. That aims at the state which grows out of the ground state, though where the hole pulls an empty level down, electrons can drift into it. Charges are Bader's, from critic2, and count the hole's own. They're only a rough guide to a shift, since a hole makes its atom's basin swell, and the border between two atoms of one element moves easily. So a species' gain of Bader electrons overstates what the hole draws from the slab, most of all where its atom is bonded to the surface. A bond here is a distance within about 0.4 Å of the sum of two covalent radii.", "scale": "The calculation gives only differences, so each functional is made to match one measured line of each element, which no shift depends on: Hf 4f7/2 at 14.2 eV from the Fermi level in hafnium (as given by the X-Ray Data Booklet), with HSE06 made to match r²SCAN on HfCl4 gas instead; N 1s at 405.52 eV in NH3 gas (as given by Jana and Herbert, 2023); C 1s at 290.84 eV in CH4 gas (as given by Wang and Chong, 2025); O 1s at 539.9 eV in H2O gas (as given by Ozaki et al., 2016). ", "known_errors": "Our lab check was on OH, water and small molecules on oxides, half of them on TiO₂. r²SCAN missed 14 measured shifts between two lines of one element in one sample by 0.30 eV on average, or 11% of their mean size (HSE06 by 0.31 eV and PBEsol by 0.29 eV), and by 1.1 at most, and had the right sign in 14 of the 14 of 0.2 eV or more. It missed 4 distances between lines of unlike elements by 0.34 eV on average, or 0.16% (HSE06 by 0.26 eV and PBEsol by 0.53 eV), and by 0.5 at most. That met our own marks. It had no case like this one, with such a species on this sort of substrate, so these values' errors may be larger. A transition metal's own line in a compound is less sure: r²SCAN missed 6 measured shifts of Ti, Cr, Fe and Co between gases by 0.45 eV on average, or 18% (HSE06 by 0.30 eV). The scale of Hf is set in a metallic crystal, and carries over to other materials less well. On such scales r²SCAN's binding energies of gases were off from measurements by -0.1 to +0.1 eV for Sn, -1.2 to -0.3 eV for Ti, -1.1 to -0.3 eV for Cr, +0.3 to +0.4 eV for Fe and +0.2 to +0.9 eV for Co (at most 0.3%), and no other element was tested. A distance between such a line and another element's has that error too, and shifts between like compounds should be surer. On the molecules by which we chose the PAW files, r²SCAN's shifts differed on average from those of all-electron PySCF, whose whole core relaxes, by 0.04 eV for Hf (2%; 3 molecules; 0.25 eV in the final-state part alone), 0.04 eV for N (1%; 8 molecules; 0.02 eV in the final-state part alone), 0.05 eV for C (1%; 10 molecules; 0.03 eV in the final-state part alone) and 0.03 eV for O (2%; 8 molecules; 0.05 eV in the final-state part alone). In tests on a few insulators and semiconductors, a line moved by 0.03 eV on average and 0.16 at most with the holes twice as far apart, at the same coverage (21 holes, in PBEsol); by 0.03 eV on average and 0.10 at most with a thicker slab (9 holes, in PBEsol); by 0.01 eV on average and 0.08 at most with a finer k-mesh (15 holes, in PBEsol); by 0.03 eV on average and 0.13 at most with a cutoff of 600 eV and exact projectors (9 holes, in r²SCAN). Between our thin slabs of one compound, the distance of the substrate's own lines from each other varies by up to about 0.4 eV (0.7 in SrTiO₃). No shift of a surface species from a free molecule was checked against measurements, and such a one also has the error of the face's vacuum level. The lines are for this coverage, and include the field of the species in the other cells. In three PBEsol tests outside metals, a quarter of the coverage moved a line by 0.14 to 0.37 eV, or 14 to 27% of the species' change to the vacuum level. A line also depends on its structure: bonds 0.02 Å shorter moved one molecule's Hf 4f by 0.22 eV.", "not_calculated": "La's line, which charge transfer splits in two.", "substrate": {"about": "Its own lines are of a hole on one atom near the clean slab's middle, which is only 6 Å under its outermost atoms, moved by their initial-state shifts to the mean of that element's atoms there.", "doubt": "The energy of the hole in O was slow to settle, so such a line, and the shifts from it, are less sure.", "binding_energy_eV": {"O 1s": {"r²SCAN": 532.08, "HSE06": 532.0, "PBEsol": 532.34}}, "standard_deviation_of_those_atoms'_levels_in_r²SCAN_eV": {"O": 0.11}, "electronic_permittivity_in_the_slab's_middle_in_r²SCAN": 4.2, "change_of_the_vacuum_level_from_the_clean_face's_in_r²SCAN_eV": 0.67}, "lines": [{"line": "Hf 4f7/2", "atom": "Hf1", "which_is": "Hf in C6H16HfN2, bonded to 2 N, and to 3 O of the surface", "atoms_like_it_with_itself": 1, "bond_lengths_ang": {"N": [2.11, 2.17], "surface O": [1.93, 1.96, 2.23]}, "height_over_the_clean_face's_outermost_heavy_atom_ang": 1.0, "doubt": "Its energy was slow to settle, as La₂O₃'s is without a hole too, and so is a little less sure.", "binding_energy_eV": {"r²SCAN": 18.49, "HSE06": 18.45, "PBEsol": 18.2}, "shifts": [{"from": "free Hf(NEtMe)4's Hf bonded to 4 N", "eV": {"r²SCAN": -1.64, "HSE06": -1.68, "PBEsol": -1.66}, "initial-state_part_in_r²SCAN_eV": -1.01, "final-state_part_in_r²SCAN_eV": -0.63}], "in_r²SCAN": {"bader_charge_without_and_with_the_hole_e": [2.44, 2.52], "species'_gain_of_bader_electrons_with_the_hole": 0.49, "correction_for_the_hole's_images_already_included_eV": 3.3}}, {"line": "N 1s", "atom": "N2", "which_is": "N in C6H16HfN2, bonded to 2 C and Hf", "atoms_like_it_with_itself": 2, "bond_lengths_ang": {"C": [1.44, 1.44], "Hf": [2.11]}, "height_over_the_clean_face's_outermost_heavy_atom_ang": 2.8, "doubt": "Its energy was slow to settle, as La₂O₃'s is without a hole too, and so is a little less sure.", "binding_energy_eV": {"r²SCAN": 400.97, "HSE06": 401.02, "PBEsol": 401.09}, "shifts": [{"from": "free Hf(NEtMe)4's N bonded to 2 C and Hf", "eV": {"r²SCAN": -1.79, "HSE06": -1.79, "PBEsol": -1.84}, "initial-state_part_in_r²SCAN_eV": -1.19, "final-state_part_in_r²SCAN_eV": -0.6}], "in_r²SCAN": {"bader_charge_without_and_with_the_hole_e": [-1.29, -1.2], "species'_gain_of_bader_electrons_with_the_hole": 0.2, "correction_for_the_hole's_images_already_included_eV": 3.51}}, {"line": "C 1s", "atom": "C3", "which_is": "C in C6H16HfN2, bonded to 3 H and N", "atoms_like_it_with_itself": 2, "bond_lengths_ang": {"H": [1.1, 1.1, 1.1], "N": [1.45]}, "height_over_the_clean_face's_outermost_heavy_atom_ang": 2.4, "doubt": "Its energy was slow to settle, as La₂O₃'s is without a hole too, and so is a little less sure.", "binding_energy_eV": {"r²SCAN": 289.05, "HSE06": 289.09, "PBEsol": 288.97}, "shifts": [{"from": "free Hf(NEtMe)4's C bonded to 3 H and N (the mean of 4 such atoms, at 290.79 eV in r²SCAN, which lie from 290.73 to 290.92)", "eV": {"r²SCAN": -1.74, "HSE06": -1.72, "PBEsol": -1.79}, "initial-state_part_in_r²SCAN_eV": -0.96, "final-state_part_in_r²SCAN_eV": -0.78}], "in_r²SCAN": {"bader_charge_without_and_with_the_hole_e": [0.34, -0.75], "species'_gain_of_bader_electrons_with_the_hole": 0.13, "range_of_the_like_atoms'_initial-state_shifts_from_this_one_eV": [0.0, 0.25], "correction_for_the_hole's_images_already_included_eV": 3.47}}, {"line": "C 1s", "atom": "C4", "which_is": "C in C6H16HfN2, bonded to 2 H, N and C", "atoms_like_it_with_itself": 2, "bond_lengths_ang": {"H": [1.1, 1.11], "N": [1.46], "C": [1.53]}, "height_over_the_clean_face's_outermost_heavy_atom_ang": 2.6, "doubt": "Its energy was slow to settle, as La₂O₃'s is without a hole too, and so is a little less sure.", "binding_energy_eV": {"r²SCAN": 289.17, "HSE06": 289.23, "PBEsol": 289.14}, "shifts": [{"from": "free Hf(NEtMe)4's C bonded to 2 H, N and C", "eV": {"r²SCAN": -1.64, "HSE06": -1.63, "PBEsol": -1.69}, "initial-state_part_in_r²SCAN_eV": -0.79, "final-state_part_in_r²SCAN_eV": -0.85}], "in_r²SCAN": {"bader_charge_without_and_with_the_hole_e": [0.4, -0.73], "species'_gain_of_bader_electrons_with_the_hole": 0.14, "range_of_the_like_atoms'_initial-state_shifts_from_this_one_eV": [0.0, 0.15], "correction_for_the_hole's_images_already_included_eV": 3.48}}, {"line": "C 1s", "atom": "C5", "which_is": "C in C6H16HfN2, bonded to 3 H and C", "atoms_like_it_with_itself": 2, "bond_lengths_ang": {"H": [1.09, 1.09, 1.09], "C": [1.53]}, "height_over_the_clean_face's_outermost_heavy_atom_ang": 2.7, "doubt": "Its energy was slow to settle, as La₂O₃'s is without a hole too, and so is a little less sure.", "binding_energy_eV": {"r²SCAN": 288.58, "HSE06": 288.63, "PBEsol": 288.54}, "shifts": [{"from": "free Hf(NEtMe)4's C bonded to 3 H and C", "eV": {"r²SCAN": -1.52, "HSE06": -1.49, "PBEsol": -1.57}, "initial-state_part_in_r²SCAN_eV": -0.68, "final-state_part_in_r²SCAN_eV": -0.84}], "in_r²SCAN": {"bader_charge_without_and_with_the_hole_e": [0.01, -1.08], "species'_gain_of_bader_electrons_with_the_hole": 0.11, "range_of_the_like_atoms'_initial-state_shifts_from_this_one_eV": [0.0, 0.19], "correction_for_the_hole's_images_already_included_eV": 3.51}}, {"line": "O 1s", "atom": "O6", "which_is": "surface O bonded to H and 2 La, and to Hf of the species", "atoms_like_it_with_itself": 1, "bond_lengths_ang": {"H": [0.96], "La": [2.53, 2.58], "species Hf": [2.23]}, "height_over_the_clean_face's_outermost_heavy_atom_ang": 0.0, "doubt": "Its energy was slow to settle, as La₂O₃'s is without a hole too, and so is a little less sure.", "binding_energy_eV": {"r²SCAN": 534.92, "HSE06": 534.88, "PBEsol": 534.9}, "shifts": [{"from": "the substrate's own line", "eV": {"r²SCAN": 2.84, "HSE06": 2.88, "PBEsol": 2.56}, "initial-state_part_in_r²SCAN_eV": 1.48, "final-state_part_in_r²SCAN_eV": 1.36}], "in_r²SCAN": {"bader_charge_without_and_with_the_hole_e": [-1.35, -0.83], "correction_for_the_hole's_images_already_included_eV": 3.19}}, {"line": "O 1s", "atom": "O7", "which_is": "surface O bonded to 2 La, and to Hf of the species", "atoms_like_it_with_itself": 2, "bond_lengths_ang": {"La": [2.45, 2.47], "species Hf": [1.96]}, "height_over_the_clean_face's_outermost_heavy_atom_ang": -0.2, "doubt": "Its energy was slow to settle, as La₂O₃'s is without a hole too, and so is a little less sure.", "binding_energy_eV": {"r²SCAN": 532.52, "HSE06": 532.47, "PBEsol": 532.69}, "shifts": [{"from": "the substrate's own line", "eV": {"r²SCAN": 0.44, "HSE06": 0.47, "PBEsol": 0.35}, "initial-state_part_in_r²SCAN_eV": 0.13, "final-state_part_in_r²SCAN_eV": 0.31}], "in_r²SCAN": {"bader_charge_without_and_with_the_hole_e": [-1.31, -0.8], "range_of_the_like_atoms'_initial-state_shifts_from_this_one_eV": [0.0, 0.17], "correction_for_the_hole's_images_already_included_eV": 3.18}}], "agreement_of_the_functionals": {"shifts_whose_sign_they_agree_on": 7, "shifts_whose_sign_they_disagree_on": 0, "their_mean_span": "0.11 eV, or 6% of the shifts' mean size"}, "clean_face's_top_atoms'_binding_energies_in_r²SCAN_eV": ["O bonded to H and 2 La, 0.0 Å deep: 534.17", "O bonded to H and 3 La, 0.3 Å deep: 534.66", "O bonded to 4 La, 2.4 Å deep: 532.16", "O bonded to 6 La, 3.3 Å deep: 531.82", "O bonded to 5 La, 3.2 Å deep: 531.90"], "structure": {"about": "In Å, with z along the outward normal. The atoms with lines are numbered, and the rest of the species and the slab's nearest atoms follow.", "cell_ang": [[11.786, 0.0, 0.0], [-5.893, 10.207, 0.0], [0.0, 0.0, 26.0]], "atoms": ["Hf1 0.00 0.00 0.00", "N2 0.96 0.53 1.80", "C3 -1.66 -2.18 1.44", "C4 -2.66 0.00 1.57", "C5 -4.13 -0.41 1.69", "O6 1.65 1.16 -0.95", "O7 -1.05 1.20 -1.15", "N -1.81 -0.89 0.79", "H -4.23 -1.37 2.20", "H -4.60 -0.51 0.70", "H -4.69 0.33 2.26", "H -2.61 1.00 1.10", "H -2.25 0.12 2.59", "H -1.35 -2.08 2.49", "H -0.89 -2.77 0.92", "H -2.58 -2.79 1.43", "C 2.51 -1.36 1.90", "C 2.26 0.10 2.22", "C 0.69 1.89 2.22", "H 3.52 -1.67 2.18", "H 2.38 -1.56 0.83", "H 1.79 -1.99 2.44", "H 3.06 0.72 1.74", "H 2.40 0.26 3.30", "H 1.44 2.61 1.83", "H 0.69 2.00 3.31", "H -0.29 2.23 1.86", "H 2.36 1.53 -0.41", "O 0.57 -1.48 -1.09", "H -3.07 -1.52 -0.58", "H -3.50 0.83 -0.92", "H 4.26 -1.79 -0.33", "La -1.83 -0.37 -2.86", "La 0.35 2.49 -2.73", "La 2.49 -0.46 -2.71", "H -1.68 -4.90 -0.19", "O -3.54 -1.81 -1.40", "H -1.37 3.85 -0.86", "O 4.31 -1.82 -1.29", "H 2.15 4.00 -0.83", "H 4.56 0.67 -0.77", "O -3.94 1.00 -1.77", "O 4.53 0.98 -1.68", "O -1.25 4.10 -1.78", "O 0.38 0.20 -3.56", "O 2.05 4.02 -1.79", "O -1.50 -4.86 -1.14", "O -1.92 1.92 -4.16", "O 2.67 1.92 -4.12", "H 2.50 -4.91 -0.21", "La 0.38 -3.68 -2.24"]}, "run_times": ["the ground state of a slab in VASP, in PBEsol and then r²SCAN and then HSE06, with its answer to a field (131 atoms): 5,412 s on 16 vCPUs (AMD EPYC).", "a core hole of a slab in VASP, in PBEsol and then r²SCAN and then HSE06, 7 runs (131 atoms): 1,850 to 2,784 s each on 16 vCPUs (AMD EPYC, Intel Xeon)."]}